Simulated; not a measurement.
{"formula": "Au5Sb3", "space_group": "P4/mmm", "property": "electric field gradients and quadrupole couplings", "method": {"name": "r²SCAN", "program": "dft", "known_error": "These runs use's own PAW data, which differ from the ground state's."}, "notes": ["The gradients are for atoms at rest. Vzz is the tensor's principal value of largest size. A coupling is the size of eQVzz/h, for the isotope's tabulated quadrupole moment Q (Stone, IAEA, INDC(NDS)-0833, 2021). A site's number counts its element's sites in the structure's order.", "Spin–orbit coupling is left out, which can move the gradients at and beside Au and Sb. In our tests it moved some heavy elements' by next to nothing, and Bi's in Bi₂Se₃ by over half."], "caution": "Some of these results are doubtful; see the notes after them.", "values": {"sites": {"Au1": {"Vzz_1e21_V_per_m2": -9.83, "asymmetry": 0.0, "Vzz_axis": "along c (towards a neighbouring Au)", "isotope": "197Au", "quadrupole_coupling_size_MHz": 130, "highest_NQR_line_MHz": 65.0}, "Au2": {"Vzz_1e21_V_per_m2": -4.08, "asymmetry": 0.15, "Vzz_axis": "at right angles to c (towards a neighbouring Sb)", "isotope": "197Au", "quadrupole_coupling_size_MHz": 53.9, "highest_NQR_line_MHz": 27.1}, "Sb1": {"Vzz_1e21_V_per_m2": -6.59, "asymmetry": 0.0, "isotope": "121Sb", "quadrupole_coupling_size_MHz": 86.5, "highest_NQR_line_MHz": 25.9}, "Sb2": {"Vzz_1e21_V_per_m2": -6.27, "asymmetry": 0.77, "isotope": "121Sb", "quadrupole_coupling_size_MHz": 82.3, "highest_NQR_line_MHz": 22.6}}}, "structure": {"cell": {"a": 7.731, "c": 2.961}, "sites": [["Au", "1a", 0, 0, 0], ["Au", "4k", 0.2347, 0.2347, 0.5], ["Sb", "1d", 0.5, 0.5, 0.5], ["Sb", "2e", 0, 0.5, 0.5]], "relaxed_in": "r²SCAN", "starting_structure": "a calculated one from the Alexandria database"}, "ground_state": {"method": "r²SCAN", "program": "dft", "energy_above_hull_meV_per_atom": 87, "magnetic_order": "none"}, "notes_on_the_results": {"notes": ["By Löwdin's projections in the DFT code, Au1's d orbitals hold 9.79 electrons, and dxy + dx²−y² − (dxz + dyz)/2 − dz² is +0.02, with z along the axis of Vzz; Au2's d orbitals hold 9.70 electrons, and dxy + dx²−y² − (dxz + dyz)/2 − dz² is +0.10, with z along the axis of Vzz. These counts move charge from anions to cations, so they compare only between sites with like neighbours, and to about 0.03 electron. A positive imbalance makes Vzz more positive, but uneven p orbitals, which aren't counted, often outweigh it.", "The gradient at Au1 and Au2 is less sure than the known error says. Those of linear gold(I) were 11 to 38% too small, and those of square-planar gold(III) up to 1.9 mm/s off, most of all where the measured one is near zero.", "At Sb1 and Sb2, a coarser mesh of k-points may change the gradient by up to a quarter, or by 0.04 × 10²¹ V/m² where it is small.", "The remaining notes are on the crystal's structure and ground state.", "The crystal's relaxation began in space group Pmm2 with 8 atoms in the primitive cell, and ended within 0.03 Å of the higher symmetry of space group P4/mmm."]}, "run_times": {"this_property": ["r²SCAN single point with electric field gradients (8 atoms, 2,268 k-points): 1.9 min on 4 vCPUs (Intel Xeon).", "r²SCAN single point with electric field gradients on a coarser k-mesh as a check (8 atoms, 1,078 k-points): 2.0 min on 4 vCPUs (Intel Xeon).", "r²SCAN single point (8 atoms, 500 k-points): 37 s on 4 vCPUs (AMD EPYC).", "Together these used 18 vCPU-minutes."]}}